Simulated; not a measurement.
{"series": "recombinative desorption, as the reaction changes (crystal: Si₀.₂₅Ge₀.₇₅; face: (001)-2×1; cover of the other sites: none; site: neighbouring atoms of two dimers in one row; strain: that of growth on Si)", "what_changes": "the reaction", "about": "These values are gathered from the members' own records, and the series may have further members that aren't given here. A pair of members is compared in the methods that have both. The methods disagree on it if two put it in opposite orders, each by more than any stated margin, and it's otherwise too close to tell if one is within that margin. Signs are counted likewise. A percentage is null where the mean size is within the margin. Agreement between methods doesn't show that they're right.", "quantities": [{"quantity": "the barrier from the lowest earlier minimum on the surface to the saddle, in eV", "methods_and_checks": ["Plane-wave PAW DFT on slabs in the DFT code, with no zero-point terms. A learned potential proposed the structures, r²SCAN+rVV10 converged them, and any other method is a single point on those. This sort of step missed our check against measurements. Against 6 measured barriers to the desorption of H₂ from Si, Ge and diamond, and of HCl and HBr from Ge, with zero-point terms added and the lowest of our mechanisms for each, r²SCAN+rVV10 was off by 0.33 eV on average (15% of their mean size), and too high in 4. On the same structures the error was 0.34 eV (15%) in HSE06-D3(BJ), 0.43 eV (19%) in rev-vdW-DF2, 0.49 eV (21%) in RPBE. Of 8 differences over 0.3 eV between those cases, r²SCAN+rVV10 had the right sign in 8, and was off by 0.63 eV (39%) on average. Most of the references rest on desorption peaks with an assumed prefactor, and are uncertain by about 15%. The largest misses, on diamond, are each for one mechanism. RPBE has no dispersion term, so can put a state that dispersion binds, as it does a large adsorbed molecule, far too high. The methods' agreement is therefore also counted without it."], "members": [{"member": "Cl* + H* → HCl(g), at neighbouring atoms of two dimers in one row (Si–Cl and Si–H)", "note": "Its own record lists a doubt. Its saddle is very loose, or another motion's.", "r²SCAN+rVV10": 2.32, "HSE06-D3(BJ)": 2.2, "rev-vdW-DF2": 2.09, "RPBE": 2.06}, {"member": "H* + H* → H₂(g), at neighbouring atoms of two dimers in one row (Si–H and Si–H)", "note": "Its own record lists a doubt.", "r²SCAN+rVV10": 1.97, "HSE06-D3(BJ)": 1.92, "rev-vdW-DF2": 1.74, "RPBE": 1.76}], "agreement": {"margin": 0.03, "all methods but RPBE": {"on_each_member's_sign": {"agree": 2, "disagree": 0}, "on_each_pair's_order": {"agree": 1, "disagree": 0}}, "all methods": {"on_each_member's_sign": {"agree": 2, "disagree": 0}, "on_each_pair's_order": {"agree": 1, "disagree": 0}}, "HSE06-D3(BJ) against r²SCAN+rVV10": {"on_each_member's_sign": {"agree": 2, "disagree": 0}, "on_each_pair's_order": {"agree": 1, "disagree": 0}, "mean_difference": -0.085, "mean_absolute_difference_as_percent_of_the_mean_size": 4.0, "mean_absolute_difference_in_changes_between_members_as_percent_of_their_mean_size": 20.0}, "rev-vdW-DF2 against r²SCAN+rVV10": {"on_each_member's_sign": {"agree": 2, "disagree": 0}, "on_each_pair's_order": {"agree": 1, "disagree": 0}, "mean_difference": -0.23, "mean_absolute_difference_as_percent_of_the_mean_size": 10.7, "mean_absolute_difference_in_changes_between_members_as_percent_of_their_mean_size": 0.0}, "RPBE against r²SCAN+rVV10": {"on_each_member's_sign": {"agree": 2, "disagree": 0}, "on_each_pair's_order": {"agree": 1, "disagree": 0}, "mean_difference": -0.235, "mean_absolute_difference_as_percent_of_the_mean_size": 11.0, "mean_absolute_difference_in_changes_between_members_as_percent_of_their_mean_size": 14.3}}}, {"quantity": "the largest rise on the whole way from the reactants to the products, any desorption included, in eV", "methods_and_checks": ["Plane-wave PAW DFT on slabs in the DFT code, with no zero-point terms. A learned potential proposed the structures, r²SCAN+rVV10 converged them, and any other method is a single point on those. This sort of step missed our check against measurements. Against 6 measured barriers to the desorption of H₂ from Si, Ge and diamond, and of HCl and HBr from Ge, with zero-point terms added and the lowest of our mechanisms for each, r²SCAN+rVV10 was off by 0.33 eV on average (15% of their mean size), and too high in 4. On the same structures the error was 0.34 eV (15%) in HSE06-D3(BJ), 0.43 eV (19%) in rev-vdW-DF2, 0.49 eV (21%) in RPBE. Of 8 differences over 0.3 eV between those cases, r²SCAN+rVV10 had the right sign in 8, and was off by 0.63 eV (39%) on average. Most of the references rest on desorption peaks with an assumed prefactor, and are uncertain by about 15%. The largest misses, on diamond, are each for one mechanism. RPBE has no dispersion term, so can put a state that dispersion binds, as it does a large adsorbed molecule, far too high. The methods' agreement is therefore also counted without it."], "members": [{"member": "Cl* + H* → HCl(g), at neighbouring atoms of two dimers in one row (Si–Cl and Si–H)", "note": "Its own record lists a doubt.", "r²SCAN+rVV10": 2.65, "HSE06-D3(BJ)": 2.55, "rev-vdW-DF2": 2.36, "RPBE": 2.06}, {"member": "H* + H* → H₂(g), at neighbouring atoms of two dimers in one row (Si–H and Si–H)", "note": "Its own record lists a doubt.", "r²SCAN+rVV10": 1.97, "HSE06-D3(BJ)": 1.92, "rev-vdW-DF2": 1.74, "RPBE": 1.76}], "agreement": {"margin": 0.03, "all methods but RPBE": {"on_each_member's_sign": {"agree": 2, "disagree": 0}, "on_each_pair's_order": {"agree": 1, "disagree": 0}}, "all methods": {"on_each_member's_sign": {"agree": 2, "disagree": 0}, "on_each_pair's_order": {"agree": 1, "disagree": 0}}, "HSE06-D3(BJ) against r²SCAN+rVV10": {"on_each_member's_sign": {"agree": 2, "disagree": 0}, "on_each_pair's_order": {"agree": 1, "disagree": 0}, "mean_difference": -0.075, "mean_absolute_difference_as_percent_of_the_mean_size": 3.2, "mean_absolute_difference_in_changes_between_members_as_percent_of_their_mean_size": 7.4}, "rev-vdW-DF2 against r²SCAN+rVV10": {"on_each_member's_sign": {"agree": 2, "disagree": 0}, "on_each_pair's_order": {"agree": 1, "disagree": 0}, "mean_difference": -0.26, "mean_absolute_difference_as_percent_of_the_mean_size": 11.3, "mean_absolute_difference_in_changes_between_members_as_percent_of_their_mean_size": 8.8}, "RPBE against r²SCAN+rVV10": {"on_each_member's_sign": {"agree": 2, "disagree": 0}, "on_each_pair's_order": {"agree": 1, "disagree": 0}, "mean_difference": -0.4, "mean_absolute_difference_as_percent_of_the_mean_size": 17.3, "mean_absolute_difference_in_changes_between_members_as_percent_of_their_mean_size": 55.9}}}, {"quantity": "the reaction energy, in eV", "methods_and_checks": ["Plane-wave PAW DFT on slabs in the DFT code, with no zero-point terms. A learned potential proposed the structures, r²SCAN+rVV10 converged them, and any other method is a single point on those. This sort of step missed our check against measurements. Against 6 measured barriers to the desorption of H₂ from Si, Ge and diamond, and of HCl and HBr from Ge, with zero-point terms added and the lowest of our mechanisms for each, r²SCAN+rVV10 was off by 0.33 eV on average (15% of their mean size), and too high in 4. On the same structures the error was 0.34 eV (15%) in HSE06-D3(BJ), 0.43 eV (19%) in rev-vdW-DF2, 0.49 eV (21%) in RPBE. Of 8 differences over 0.3 eV between those cases, r²SCAN+rVV10 had the right sign in 8, and was off by 0.63 eV (39%) on average. Most of the references rest on desorption peaks with an assumed prefactor, and are uncertain by about 15%. The largest misses, on diamond, are each for one mechanism. RPBE has no dispersion term, so can put a state that dispersion binds, as it does a large adsorbed molecule, far too high. The methods' agreement is therefore also counted without it."], "members": [{"member": "Cl* + H* → HCl(g), at neighbouring atoms of two dimers in one row (Si–Cl and Si–H)", "note": "Its own record lists a doubt.", "r²SCAN+rVV10": 2.65, "HSE06-D3(BJ)": 2.55, "rev-vdW-DF2": 2.36, "RPBE": 2.0}, {"member": "H* + H* → H₂(g), at neighbouring atoms of two dimers in one row (Si–H and Si–H)", "note": "Its own record lists a doubt.", "r²SCAN+rVV10": 1.76, "HSE06-D3(BJ)": 1.67, "rev-vdW-DF2": 1.46, "RPBE": 1.3}], "agreement": {"margin": 0.03, "all methods but RPBE": {"on_each_member's_sign": {"agree": 2, "disagree": 0}, "on_each_pair's_order": {"agree": 1, "disagree": 0}}, "all methods": {"on_each_member's_sign": {"agree": 2, "disagree": 0}, "on_each_pair's_order": {"agree": 1, "disagree": 0}}, "HSE06-D3(BJ) against r²SCAN+rVV10": {"on_each_member's_sign": {"agree": 2, "disagree": 0}, "on_each_pair's_order": {"agree": 1, "disagree": 0}, "mean_difference": -0.095, "mean_absolute_difference_as_percent_of_the_mean_size": 4.3, "mean_absolute_difference_in_changes_between_members_as_percent_of_their_mean_size": 1.1}, "rev-vdW-DF2 against r²SCAN+rVV10": {"on_each_member's_sign": {"agree": 2, "disagree": 0}, "on_each_pair's_order": {"agree": 1, "disagree": 0}, "mean_difference": -0.295, "mean_absolute_difference_as_percent_of_the_mean_size": 13.4, "mean_absolute_difference_in_changes_between_members_as_percent_of_their_mean_size": 1.1}, "RPBE against r²SCAN+rVV10": {"on_each_member's_sign": {"agree": 2, "disagree": 0}, "on_each_pair's_order": {"agree": 1, "disagree": 0}, "mean_difference": -0.555, "mean_absolute_difference_as_percent_of_the_mean_size": 25.2, "mean_absolute_difference_in_changes_between_members_as_percent_of_their_mean_size": 21.3}}}]}